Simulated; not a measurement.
{"formula": "RbNpCl6", "space_group": "P-31c", "property": "relaxed structure and formation energy", "method": {"name": "r²SCAN+U (U = 1 eV on Np)", "program": "dft", "known_error": "On 18 oxides and halides of Np and Pu in our tests, each left out of the fit of its elements' energies, it missed measured formation enthalpies by 0.04 eV per atom on average, but, partly against estimated enthalpies, it put some halides 0.05 to 0.27 too low."}, "notes": ["A learned potential took the relaxation's first steps, and DFT finished it. No distortion of lower symmetry was looked for, except any that an order of spins or orbitals brings, so the crystal may be unstable against one.", "The values with spin–orbit coupling rest on a further run, with no atom moved and the spins started along c. All the others leave it out.", "The hull is built from a list of measured and predicted phases of these elements, in the same method. Most of those were relaxed by a learned potential and then loosely by DFT, which in a few left the potential's cell as it was.", "The energies of the metals with a U, and of O₂, F₂ and Cl₂, each have a shift that is fitted to measured formation enthalpies.", "In our tests on halides, partly against estimated enthalpies, the method favoured trivalent Np too much, by up to 0.25 eV per atom, which bears on the energy above the hull.", "The formation energy is relative to bcc Rb, Np's fitted energy and Cl₂'s fitted energy.", "Our list of phases has no other structure of this formula, so none was compared.", "The moments on neptunium are the spins alone, without the orbital moment, which opposes the spin and is usually as large or larger. The real moments on neptunium, and their order, may be quite different, or they may vanish.", "Neptunium has no stable isotope, so this crystal is radioactive.", "Its gap is called direct or indirect in the zone of the magnetic cell, which is twice as large as the crystal's primitive cell and folds its bands.", "The formation energy isn't corrected for spin–orbit coupling.", "In our tests on NpO₂ and PuO₂, the gap in r²SCAN+U was 0.9 to 1.4 eV too narrow (against the measured gaps in McCleskey et al., J. Appl. Phys. 113, 013515, 2013).", "With spin–orbit coupling a gap in r²SCAN+U is usually too narrow, so it needn't be nearer the real one than the gap without.", "r²SCAN+U can choose the wrong magnetic order, or give one to a crystal that really has none."], "caution": "Some of these results are doubtful; see the notes after them.", "structure": {"cell": {"a": 6.96, "c": 13.081}, "sites": [["Rb", "2c", "1/3", "2/3", 0.25], ["Np", "2b", 0, 0, 0], ["Cl", "12i", 0.0706, 0.3237, 0.6126]], "relaxed_in": "r²SCAN+U (U = 1 eV on Np)", "before_relaxation": {"source": "a calculated one from the Alexandria database", "space_group": "P-31c", "cell": {"a": 7.166, "c": 13.304}, "sites": [["Rb", "2c", "1/3", "2/3", 0.25], ["Np", "2b", 0, 0, 0], ["Cl", "12i", 0.0567, 0.3123, 0.6095]]}}, "values": {"formation_energy_eV_per_atom": -1.873, "energy_above_hull_meV_per_atom": 29, "band_gap_eV": 1.49, "gap_is_direct": true, "least_direct_gap_eV": 1.49, "density_g_per_cm3": 3.24, "volume_Å3_per_atom": 34.3, "magnetic_order": "antiferromagnetic", "kind_of_order_is_decided_in_this_method": false, "net_moment_μB_per_formula_unit": 0.0, "band_gap_with_spin_orbit_eV": 1.19, "dimensions_of_bonding": 3, "is_polar": false, "nearest_neighbours_Å": {"Np–Cl": 2.53, "Rb–Cl": 3.37}, "neighbours": {"Rb": "6 Cl at 3.37 Å [RbCl₆ octahedron, angles 84 to 94°]", "Np": "6 Cl at 2.53 Å [NpCl₆ octahedron]", "Cl": "1 Np at 2.53 Å and 1 Rb at 3.37 Å"}, "lowest_mixture_of_other_formulas": [{"formula": "Rb2NpCl6", "space_group": "P2_1/c", "share_of_atoms": 0.562, "formation_energy_eV_per_atom": -2.239, "structure_is_from": "Alexandria"}, {"formula": "NpCl4", "space_group": "C2/m", "share_of_atoms": 0.312, "formation_energy_eV_per_atom": -2.055, "structure_is_by_analogy": true}, {"formula": "Cl2", "share_of_atoms": 0.125}], "energy_above_that_mixture_meV_per_atom": 29}, "notes_on_the_results": {"notes": ["The lowest orders that were compared lie within 1 meV per magnetic atom of each other, so in this method the crystal would order only below about 10 K, if at all, unless other pairs of spins couple more strongly.", "The NpCl₄ in the mixture lies 8 meV per atom below a measured form, which is in space group I4_1/amd (COD 4031207).", "The magnetic order is undecided, since the lowest states are too close to rank with confidence.", "The gap depends on the order: in r²SCAN+U and on the same k-points, another state, with a net moment of 2.0 μB per formula unit, has a gap that is 0.10 eV narrower.", "Occupations of the f shells' natural orbitals, out of 1 for each spin, with U = 1 eV on Np: Np, majority 1.00 × 2, 0.36 × 2, 0.17, 0.10 × 2 and minority 0.16 × 3, 0.07 × 2, 0.04, 0.00. These 5f orbitals are found without spin–orbit coupling, which would mix them, so the real states are combinations of them.", "The electrons with a U may settle in several states, and this is the lowest that a search found in this cell.", "Its band edges weren't searched for again with spin–orbit coupling, so its gap with that may be too wide."]}, "run_times": {"relaxation_and_ground_state": ["The learned potential PET-OMat, first guess at the structure, which DFT may not use (16 atoms): 10 s on 4 vCPUs (AMD EPYC).", "r²SCAN+U single point, 7 runs: from 12 s (16 atoms, 32 k-points, light settings) to 1.9 min (32 atoms, 6 k-points, spin-polarised, light settings) on 4 vCPUs, summing to 7.3 min.", "r²SCAN+U single point, 7 runs (spin-polarised): from 34 s (16 atoms, 108 k-points) to 2.0 min (32 atoms, 16 k-points, light settings) on 16 vCPUs (Intel Xeon), summing to 7.7 min.", "r²SCAN+U search for the lowest filling of the orbitals, 2 runs (spin-polarised, light settings): 72 s (32 atoms, 4 k-points) and 3.1 min (16 atoms, 2×2×2 k-mesh) on 4 vCPUs.", "r²SCAN+U relaxation (16 atoms, 32 k-points, spin-polarised, 8 steps): 2.0 min on 16 vCPUs (Intel Xeon).", "r²SCAN+U single point with band energies, 3 runs (32 atoms, spin-polarised): from 55 s (6 k-points, bands at 10 k-points) to 8.0 min (54 k-points, bands at 57 k-points) on 16 vCPUs (Intel Xeon), summing to 12 min.", "r²SCAN+U+SOC single point with band energies (32 atoms, 6 k-points, bands at 10 k-points): 13 min on 16 vCPUs (Intel Xeon).", "Together these used 10 vCPU-hours."]}}